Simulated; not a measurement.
{"formula": "FeCO3", "space_group": "R-3c", "property": "relaxed structure and ground state", "method": {"name": "r²SCAN+D4", "program": "dft", "in_general": "The crystal is relaxed with density functional theory in a plane-wave PAW code, using r²SCAN+D4, with spin. That is r²SCAN, a meta-GGA functional, with the D4 correction for dispersion forces. DFT starts from a learned potential's guess (PET-MAD or PET-OMat) where that lies near the starting structure, and from the starting structure too where the guess goes far. A few collinear magnetic orders are tried wherever a moment survives, and the relaxation keeps the starting symmetry unless such an order lowers it. All this is at 0 K, for perfectly ordered crystals, without zero-point energy, spin–orbit coupling or a Hubbard U. D4 adds an attraction between pairs of atoms, whose strength goes by their elements, their numbers of neighbours and their estimated charges, and a term for triples. For many elements the pairs' strength can change abruptly with the number of neighbours, which put steps of up to 40 meV per atom in the energies of their measured crystals as we scaled the cells. Such steps turned up with Be, Na, Mg, K, Ca, Cr, Mn, Fe, Co, Ni, Rb, Sr, Tc, Ru, Pd, In, Sn, Cs, Ba, Eu, Re, Os, Tl and Pb, though seldom with some of them. Smaller ones, of up to about 7 meV per atom, also turned up with some of the other elements, most often Mo and W."}, "notes": ["The dispersion term of r²SCAN+D4 can change abruptly with an atom's number of neighbours. As we scaled measured crystals' cells, this put steps of up to 39 meV per atom in the energies of some with Fe. We didn't check this crystal or its elements' references for such a step. One could make its cell and energy wrong."], "caution": "Some of these results are doubtful; see the notes after them.", "values": {"volume_Å3_per_atom": 9.56, "density_g_per_cm3": 4.03, "formation_energy_eV_per_atom": -1.475, "band_gap_eV": 1.01, "least_direct_gap_eV": 1.04, "magnetic_order": "antiferromagnetic", "net_spin_moment_μB_per_formula_unit": 0.0, "largest_atomic_spin_moment_μB": 3.42}, "structure": {"cell": {"a": 4.669, "c": 15.184}, "sites": [["Fe", "6b", 0, 0, 0], ["C", "6a", 0, 0, 0.25], ["O", "18e", 0.2753, 0, 0.25]], "relaxed_in": "r²SCAN+D4", "starting_structure": "a measured one from the Crystallography Open Database", "before_relaxation": {"space_group": "R-3c", "cell": {"a": 4.687, "c": 15.383}, "sites": [["Fe", "6b", 0, 0, 0], ["C", "6a", 0, 0, 0.25], ["O", "18e", 0.2743, 0, 0.25]]}}, "measured": ["Measured at an unlisted temperature: a = 4.687 Å and c = 15.383 Å (Elliot, Acta Crystallographica B, 2010; COD 2104746). The relaxed volume is 2.0% smaller. In the measured cell, the relaxed fractional coordinates put every atom within 0.01 Å of its measured place."], "notes_on_the_results": {"notes": ["Relaxed FeCO₃: space group R-3c, 10 atoms in the primitive cell, 9.56 Å³ per atom, 4.03 g/cm³", "Neighbours: Fe has 6 O at 2.13 Å [FeO₆ octahedron]. C has 3 O at 1.29 Å. O has 1 C at 1.29 Å and 2 Fe at 2.13 Å. The shortest Fe–Fe distance is 3.70 Å.", "Formation energy: −1.475 eV per atom, from ferromagnetic bcc Fe (space group Im-3m), graphite (space group P6_3/mmc) and O₂ molecules.", "Magnetism: antiferromagnetic, with no net moment. Spins are opposed in all of the Fe–Fe pairs at 3.70 Å and in none at 4.67 Å. The spins form alternating (001) layers, 2.5 Å apart. The moments within atomic spheres, whose radii are about 0.4 of each atom's shortest bond and so grow with it, are Fe ±3.42 μB.", "This is the lowest state found from 12 collinear starts. On the structure to which parallel spins first relaxed, rougher runs with fewer k-points give the states these energies in meV per Fe, by the share of Fe–Fe pairs that are opposed: 1/3 at 3.68 Å and 2/3 at 5.66 Å, −222; 2/3 at 3.68 Å and 2/3 at 5.66 Å, −219; 1/3 at 3.68 Å and 1/3 at 5.66 Å, −215; half at 3.68 Å and 1/3 at 5.66 Å, −215; parallel, 0; this order (all at 3.68 Å and none at 5.66 Å), +47. With each relaxed and with the full k-points, this state lies 10.4 meV per Fe below parallel spins. The order that is lowest in the list ends 0.1 meV per Fe above this one. The list leaves out further states, from +24 up. In the list, the states at 0 and +47 are metals.", "Parallel spins gain 225 meV per Fe on leaving the crystal's symmetry, under which the electrons share a degenerate level's orbitals equally. That comes from filling some of those orbitals rather than others, together with the distortion, and mostly from the filling if the atoms hardly move. The comparison of the orders allows for it.", "That distortion strains the crystal by up to 1.5% and shifts atoms by up to 0.04 Å, which is averaged out in the structure above. Before that averaging, Fe has 6 O (2 at 2.08 and 4 at 2.15 Å).", "The list is from before parallel spins gained 225 meV per Fe, so its differences hold much of that gain, and aren't couplings of the spins.", "Band gap (r²SCAN+D4): 1.01 eV, indirect, from Γ to the zone-boundary point k = (0, 0, 1.5). The least direct gap is 1.04 eV, at the zone-boundary point k = (0, 0, 1.5). Here k is in the reciprocal axes of the conventional cell."]}, "run_times": {"this_calculation": ["r²SCAN+D4 single point, 11 runs: from 3 s (10 atoms, 200 k-points, light settings) to 88 s (10 atoms, 162 k-points, spin-polarised, light settings) on 4 vCPUs (AMD EPYC), summing to 3.4 min.", "r²SCAN+D4 single point, 11 runs (spin-polarised): from 6 s (20 atoms, 100 k-points, light settings) to 35 s (20 atoms, 200 k-points) on 16 vCPUs, summing to 3.2 min.", "r²SCAN+D4 relaxation, 5 runs (spin-polarised): from 23 s (10 atoms, 432 k-points, 5 steps) to 2.5 min (20 atoms, 200 k-points, 6 steps) on 16 vCPUs (AMD EPYC), summing to 6.7 min.", "r²SCAN+D4 single point with band energies, 3 runs (10 atoms, 400 k-points, spin-polarised): from 24 s (bands at 30 k-points) to 39 s (bands at 341 k-points) on 16 vCPUs (AMD EPYC), summing to 89 s.", "Together these used 3.3 vCPU-hours."]}}